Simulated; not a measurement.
{"formula": "TlRuV2O8", "space_group": "C2/m", "property": "refractive index and optical absorption", "method": {"name": "r²SCAN by independent particles, moved to HSE06's gap, without excitons, local fields, phonons or spin–orbit coupling", "program": "dft", "known_error": "We have no test on magnets, and in our tests on 54 other crystals with direct gaps over 1.2 eV, it missed the refractive index measured below the gap by 3% on average."}, "notes": ["Spin–orbit coupling, which is left out, may change the gap and this spectrum.", "The onsets share the error of HSE06's gap. In our one test on a magnet of a 4d or 5d metal HSE06's gap was about 2 eV wider than the measured one, and in 44 magnetic insulators of 3d metals it missed by 0.7 eV on average.", "The remaining notes are on the crystal's structure and ground state.", "The magnetic orders were compared without spin–orbit coupling, which is strong on Ru, and can change which is lowest.", "r²SCAN can choose the wrong magnetic order, or give one to a crystal that really has none."], "caution": "Some of these results are doubtful; see the notes after them.", "values": {"refractive_index_at_long_wavelengths": 2.34, "electronic_permittivity": 5.48, "refractive_index_at_589_nm": 2.68, "refractive_index_at_589_nm_by_polarisation": {"at 14° from a": 2.47, "at 19° from c": 2.71, "at 23° from b": 2.86}, "birefringence_at_long_wavelengths": 0.15, "birefringence_at_589_nm": 0.395, "abbe_number": null, "onset_of_direct_absorption_at_1_per_μm_eV": 1.97, "onset_above_band_gap_eV": 0.04, "onset_of_direct_absorption_at_10_per_μm_eV": 2.43, "direct_absorption_at_589_nm_per_μm": 1.7, "efficiency_of_an_ideal_solar_cell_0.5_μm_thick_by_direct_absorption_percent": 21.7}, "structure": {"cell": {"a": 8.795, "b": 5.591, "c": 7.833, "beta": 94.23}, "sites": [["Tl", "2a", 0, 0, 0], ["Ru", "2c", 0, 0, 0.5], ["V", "4i", 0.3707, 0, 0.6992], ["O", "4i", 0.2165, 0, 0.55], ["O", "4i", 0.3187, 0, 0.8925], ["O", "8j", 0.0195, 0.2405, 0.3268]], "relaxed_in": "r²SCAN", "starting_structure": "a calculated one from the Alexandria database"}, "ground_state": {"method": "r²SCAN", "program": "dft", "energy_above_hull_meV_per_atom": 22, "magnetic_order": "antiferromagnetic"}, "notes_on_the_results": {"notes": ["Every transition is moved up by 1.01 eV, which makes the least direct gap 1.95 eV, as in HSE06. The band gap in HSE06 is 1.92 eV, and without phonons nothing is absorbed between the two.", "The transition across r²SCAN's least direct gap is weak: its Kane energy 2|p|²/m is 0.08 eV, as a mean over polarisations. No transition at that point up to 3.0 eV higher has a mean Kane energy of 1 eV.", "Some polarisation reaches 1 per μm at 1.95 eV, and at 2.27 eV all of them do, a spread of 0.33 eV. The first polarisation lies at 20° from b and the last at 16° from a, 69° apart.", "Up to 9 eV, the mean ε₂, smoothed by 0.1 eV, has peaks of 4.1 at 2.5 eV, 4.7 at 3.7 eV and 5.1 at 6.1 eV.", "Light of 589 nm lies above the direct gap, so the index there is the real part of a complex one, which we haven't tested and which can change fast with the wavelength. The mean index doesn't rise from 656 nm to 486, where it is 2.63 and 2.49, so it has no Abbe number.", "Sunlight (AM1.5G) offers 16.3 mA/cm² above the band gap of 1.92 eV, of which a film 500 nm thick on a mirror, with no reflection at its front, absorbs 14.5. With only the radiative loss of a perfect absorber with that gap, a film's efficiency would be 21.7%. That is as uncertain as the absorption near the edge.", "The shift exceeds the gap that it corrects, so the strength of the absorption near the edge is uncertain. Where that absorption is strong, the index is uncertain too, even at long wavelengths. In a magnet one shift for all transitions is crude, and those within an ion's own shell, which colour many such crystals, are missing. Its magnetic order, with its orbitals, has less symmetry than the given structure, and so adds to any difference between polarisations. Domains, or warmth, would average that part out. With Tl, spin–orbit coupling could lower the edge by anything from almost nothing to about 1.2 eV, and no value from this spectrum is corrected for that. If p, d or f levels of Tl form a band edge, spin–orbit coupling mixes them, which can brighten a weak or forbidden transition, though not one that parity forbids, and can shrink the spread between polarisations.", "The remaining notes are on the crystal's structure and ground state.", "In its magnetic order, a distortion shifts atoms by up to 0.01 Å, which is averaged out in the structure that is given.", "Without a U, the gap in r²SCAN of a compound with moments on an open d shell can be several times too narrow."]}, "run_times": {"this_property": ["HSE06 single point with band energies (24 atoms, 24 k-points, bands at 8 k-points, spin-polarised): 1.8 min on 16 vCPUs (Intel Xeon).", "r²SCAN single point with independent-particle optics (24 atoms, 112 k-points, 212 bands, k·p interpolation between the k-points, spin-polarised): 3.3 min on 16 vCPUs (Intel Xeon).", "r²SCAN single point with independent-particle optics (24 atoms, 112 k-points, 1 k-point for the optics, 62 empty bands, spin-polarised): 25 s on 16 vCPUs (AMD EPYC).", "Together these used 88 vCPU-minutes."]}}